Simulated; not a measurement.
{"formula": "C3H7BaN3O3S3", "space_group": "P2_1/c", "property": "electric field gradients and quadrupole couplings", "method": {"name": "r²SCAN+rVV10", "program": "dft", "known_error": "In our tests on 74 crystals, 83 quadrupole couplings of various elements lay typically 10% from the measured ones, and within 25% four times in five, though small ones can be far off."}, "notes": ["The gradients are for atoms at rest. Vzz is the tensor's principal value of largest size. A coupling is the size of eQVzz/h, for the isotope's tabulated quadrupole moment Q (Stone, IAEA, INDC(NDS)-0833, 2021). A site's number counts its element's sites in the structure's order.", "Our tests had no ²H, and no ¹⁴N in a molecule. Where water or a CH₃, NH₃ or NH₄ group turns, a measured coupling is an average, and can be far smaller.", "The remaining notes are on the crystal's structure and ground state.", "The gap in r²SCAN+rVV10 is typically 20 to 30% too narrow, by our tests."], "caution": "Some of these results are doubtful; see the notes after them.", "structure": {"cell": {"a": 8.494, "b": 17.15, "c": 6.726, "beta": 93.37}, "sites": [["Ba", "4e", 0.0719, 0.1505, 0.4822], ["C", "4e", 0.2786, 0.5615, 0.8423], ["C", "4e", 0.4281, 0.6419, 0.0512], ["C", "4e", 0.4468, 0.0797, 0.6983], ["O", "4e", 0.0832, 0.7211, 0.6867], ["O", "4e", 0.1135, 0.6241, 0.3792], ["O", "4e", 0.2112, 0.2089, 0.1285], ["N", "4e", 0.2844, 0.6127, 0.9901], ["N", "4e", 0.4121, 0.5451, 0.7474], ["N", "4e", 0.4361, 0.1259, 0.5384], ["H", "4e", 0.0944, 0.6839, 0.5757], ["H", "4e", 0.1192, 0.5742, 0.4494], ["H", "4e", 0.1913, 0.7392, 0.72], ["H", "4e", 0.2215, 0.6355, 0.3419], ["H", "4e", 0.2161, 0.1668, 0.0313], ["H", "4e", 0.3245, 0.2148, 0.1719], ["H", "4e", 0.4024, 0.5086, 0.6265], ["S", "4e", 0.1072, 0.517, 0.7623], ["S", "4e", 0.2913, 0.0603, 0.8383], ["S", "4e", 0.4336, 0.7022, 0.2538]], "relaxed_in": "r²SCAN+rVV10", "starting_structure": "a measured one from the Crystallography Open Database"}, "values": {"sites": {"Ba": {"Vzz_1e21_V_per_m2": -3.25, "asymmetry": 0.93, "isotope": "137Ba", "quadrupole_coupling_size_MHz": 18.5, "highest_NQR_line_MHz": 10.5}, "C1": {"Vzz_1e21_V_per_m2": 2.81, "asymmetry": 0.83}, "C2": {"Vzz_1e21_V_per_m2": 3.03, "asymmetry": 0.34}, "C3": {"Vzz_1e21_V_per_m2": 2.78, "asymmetry": 0.87}, "O1": {"Vzz_1e21_V_per_m2": -12.5, "asymmetry": 0.86, "isotope": "17O", "quadrupole_coupling_size_MHz": 7.75, "highest_NQR_line_MHz": 2.1}, "O2": {"Vzz_1e21_V_per_m2": -12.9, "asymmetry": 0.86, "isotope": "17O", "quadrupole_coupling_size_MHz": 8.01, "highest_NQR_line_MHz": 2.17}, "O3": {"Vzz_1e21_V_per_m2": -12.8, "asymmetry": 0.85, "isotope": "17O", "quadrupole_coupling_size_MHz": 7.92, "highest_NQR_line_MHz": 2.15}, "N1": {"Vzz_1e21_V_per_m2": -7.16, "asymmetry": 0.43, "Vzz_axis": "at 58° to its shortest bond (to C)", "isotope": "14N", "quadrupole_coupling_size_MHz": 3.54, "highest_NQR_line_MHz": 3.03}, "N2": {"Vzz_1e21_V_per_m2": -5.25, "asymmetry": 0.36, "Vzz_axis": "at 89° to the line to its nearest atom, an H", "isotope": "14N", "quadrupole_coupling_size_MHz": 2.6, "highest_NQR_line_MHz": 2.18}, "N3": {"Vzz_1e21_V_per_m2": -7.01, "asymmetry": 0.49, "Vzz_axis": "at 59° to its shortest bond (to C)", "isotope": "14N", "quadrupole_coupling_size_MHz": 3.46, "highest_NQR_line_MHz": 3.02}, "H1": {"Vzz_1e21_V_per_m2": 3.02, "asymmetry": 0.13, "isotope": "2H", "quadrupole_coupling_size_MHz": 0.208, "highest_NQR_line_MHz": 0.163}, "H2": {"Vzz_1e21_V_per_m2": 3.73, "asymmetry": 0.1, "isotope": "2H", "quadrupole_coupling_size_MHz": 0.258, "highest_NQR_line_MHz": 0.2}, "H3": {"Vzz_1e21_V_per_m2": 3.52, "asymmetry": 0.11, "isotope": "2H", "quadrupole_coupling_size_MHz": 0.243, "highest_NQR_line_MHz": 0.189}, "H4": {"Vzz_1e21_V_per_m2": 3.44, "asymmetry": 0.12, "isotope": "2H", "quadrupole_coupling_size_MHz": 0.238, "highest_NQR_line_MHz": 0.186}, "H5": {"Vzz_1e21_V_per_m2": 3.79, "asymmetry": 0.1, "isotope": "2H", "quadrupole_coupling_size_MHz": 0.262, "highest_NQR_line_MHz": 0.203}, "H6": {"Vzz_1e21_V_per_m2": 3.07, "asymmetry": 0.13, "isotope": "2H", "quadrupole_coupling_size_MHz": 0.212, "highest_NQR_line_MHz": 0.166}, "H7": {"Vzz_1e21_V_per_m2": 2.99, "asymmetry": 0.17, "isotope": "2H", "quadrupole_coupling_size_MHz": 0.206, "highest_NQR_line_MHz": 0.164}, "S1": {"Vzz_1e21_V_per_m2": 20.3, "asymmetry": 0.61, "isotope": "33S", "quadrupole_coupling_size_MHz": 34.0, "highest_NQR_line_MHz": 18.0}, "S2": {"Vzz_1e21_V_per_m2": 19.7, "asymmetry": 0.53, "isotope": "33S", "quadrupole_coupling_size_MHz": 33.1, "highest_NQR_line_MHz": 17.3}, "S3": {"Vzz_1e21_V_per_m2": 18.1, "asymmetry": 0.61, "isotope": "33S", "quadrupole_coupling_size_MHz": 30.3, "highest_NQR_line_MHz": 16.1}}}, "ground_state": {"method": "r²SCAN+rVV10", "program": "dft", "energy_above_hull_meV_per_atom": 86, "magnetic_order": "none"}, "notes_on_the_results": {"notes": ["By Löwdin's projections, N1's p orbital along the axis of Vzz holds 1.56 electrons, and the two across it 1.20 each on average; N2's p orbital along the axis of Vzz holds 1.51 electrons, and the two across it 1.25 each on average; N3's p orbital along the axis of Vzz holds 1.56 electrons, and the two across it 1.20 each on average. These counts move charge from anions to cations, so they compare only between sites with like neighbours, and to about 0.03 electron. In our tests such counts followed large changes of a gradient, but not always those of about 10%.", "Where the asymmetry is near 1, Vzz's sign and axis say little."]}, "run_times": {"this_property": ["r²SCAN+rVV10 single point with electric field gradients (80 atoms, 48 k-points): 35 s on 16 vCPUs (AMD EPYC).", "r²SCAN+rVV10 single point (80 atoms, 48 k-points): 68 s on 16 vCPUs (AMD EPYC).", "Together these used 27 vCPU-minutes."]}}